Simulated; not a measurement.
{"fragment": "CO", "formula": "CO", "face": "Ru(10-11)", "about": "Part of a network of reactions for the thermal atomic layer deposition of Ru on itself. The slab was cut from the crystal at rev-vdW-DF2's lattice (a = 2.711, c = 4.276 Å), and is 6.5 Å thick, with its lowest 50% of atoms held. In rev-vdW-DF2 its surface energy is 10% above that of the lowest face that was tried, (0001). In rev-vdW-DF2's tests of this slab with Cl, CO and an adatom, a finer k-mesh than the energies' moved an energy of adsorption by up to 0.02 eV (1.0%), a wider cell (where the site was the same) by 0.008 eV (0.4%), and more held layers by 0.09 eV (4.8%), where the percentages are of those energies' mean size.", "method": "Plane-wave PAW DFT. rev-vdW-DF2 made the structures and vibrations, from starts that learned potentials proposed, and r²SCAN+rVV10, optB88-vdW and RPBE are single points on those structures. optB88-vdW is close kin to rev-vdW-DF2, so their agreement shows little, and RPBE has no dispersion, so it binds large fragments too weakly. A star marks what is adsorbed. Each fragment is alone in its cell on a clean face, where a film that grows is crowded and rough. Energies are electronic, with no zero-point energy unless they say so. The slab is Ru56, with its lowest 28 atoms held, in a cell of 0.93 nm² by 22.5 Å, with a dipole correction. Its k-mesh is 2×2 shifted for structures and 3×3 for energies, which are extrapolated from a Gaussian smearing of 0.2 eV. Each energy had a search for lower electronic states. rev-vdW-DF2's also tested for a magnet, and the other methods have spin only where it found one. Free molecules and solids were relaxed in rev-vdW-DF2 too, in cells and meshes of their own, and each method has one cutoff for them and the slab. Atoms count as bonded within 1.22 times the sum of their covalent radii plus 0.1 Å, and hollows of different stacking aren't told apart. Wavenumbers are with the slab held still, so by the reduced mass the stretch of a bond to one of its atoms is too low, by up to about half where that atom is much the lighter.", "search": "The learned potential PET-MAD relaxed 40 starts, which were made by docking it at random sites. It then tried 16 changes to the lowest. Another learned potential relaxed 48 more starts. DFT relaxed 5 of the proposed structures.", "known_errors": ["Against 9 binding energies of H, O and small molecules on Ru, Rh and Ir, derived from measurements, the mean absolute error was 0.33 eV (29% of the mean size) in rev-vdW-DF2, 0.49 (43%) in r²SCAN+rVV10, 0.33 (29%) in optB88-vdW and 0.29 (25%) in RPBE. In rev-vdW-DF2, all of them were too strong. RPBE's error is mostly that of NH₃ and two alkanes, which it binds too weakly or not at all. In rev-vdW-DF2, 7 differences between them of over 0.2 eV (0.61 on average) were 25% off, and 100% had the right sign. So rev-vdW-DF2 missed our pass mark (0.2 eV and 25%, with differences under 50% off and 85% right in sign). Trends between faces are barely tested. No measured case had a halogen, a precursor or a large ligand, or was on Mo or a compound.", "A random 75 early fragments were searched again, about three times as hard and from another seed. In rev-vdW-DF2 that found a state over 0.1 eV lower (3% of a mean formation energy) in 6 of them, by at most 0.8 eV. The larger ones among them had had about 50 to 65 starts on PET-MAD, where later ones have 112."], "adsorption_energy_eV": {"reaction": "CO(g) → CO*", "rev-vdW-DF2": -2.19, "r²SCAN+rVV10": -2.37, "optB88-vdW": -2.07, "RPBE": -1.63, "range": "0.74 eV, 36% of their mean size (0.30 eV without RPBE)", "signs": "agree"}, "formation_energy_eV": {"reaction": "CH4(g) + H2O(g) → CO* + 3 H2(g)", "rev-vdW-DF2": 0.56, "r²SCAN+rVV10": 0.7, "optB88-vdW": 0.57, "RPBE": 1.09, "range": "0.53 eV, 73% of their mean size (0.14 eV without RPBE)", "signs": "agree"}, "desorption": {"about": "Whole, by detailed balance with an ideal gas, assuming that every collision sticks with no barrier, on 15 sites a nm². It may react sooner. The adsorbate's atoms vibrate harmonically on a rigid slab, with imaginary modes and those under 50 cm⁻¹ raised to that, which understates the entropy of what is loosely bound.", "°C": [200, 300, 400], "rev-vdW-DF2_zero_point_change_on_adsorbing_eV": 0.04, "free_energy_of_adsorption_at_10_Pa_eV": {"rev-vdW-DF2": [-1.04, -0.8, -0.57], "r²SCAN+rVV10": [-1.22, -0.98, -0.75], "optB88-vdW": [-0.91, -0.68, -0.45], "RPBE": [-0.48, -0.24, -0.01]}, "log10_rate_constant_per_s": {"rev-vdW-DF2": [-6.9, -2.9, -0.2], "r²SCAN+rVV10": [-8.8, -4.5, -1.5], "optB88-vdW": [-5.6, -1.8, 0.7], "RPBE": [-0.9, 2.0, 4.0], "range": [7.9, 6.5, 5.5], "range_without_RPBE": [3.2, 2.7, 2.2]}}, "in_rev-vdW-DF2": {"bonded": "C to 4 Ru", "bonds_to_the_slab_Å": {"C1–Ru(s)": [2.2, 2.21, 2.24, 2.25]}, "own_bonds_Å": {"C1–O2": 1.21}, "bader_charge_e": -0.57, "bader_charges_e": {"C1": 0.46, "O2": -1.04}, "work_function_eV": {"clean": 5.2, "with_it": 5.56}, "d_band_centre_of_the_bonded_atoms_when_clean_eV": -1.38, "largest_move_of_a_slab_atom_Å": 0.05, "wavenumbers_cm-1": "133 139 272 285 315 1580", "poses_and_their_eV_above_it_on_the_structures_mesh": [["C to 4 Ru", 0.0], ["C to 1 Ru", 0.11], ["C to 1 Ru", 0.17]], "structure_Å": "C1 0.00 0.00 1.03; O2 0.06 -0.01 2.24; Ru(s) 1.28 -1.34 -0.24; Ru(s) 1.28 1.34 -0.24; Ru(s) -1.41 1.36 0.02; Ru(s) -1.41 -1.37 0.03"}, "run_times": ["a search for a fragment's poses with the learned potential PET-MAD (58 atoms): 100 s on 16 vCPUs (AMD EPYC).", "relaxations with a learned potential, and not DFT (58 atoms): 5 s on one shared H100.", "rev-vdW-DF2 relaxation of a slab, 6 runs (56 to 58 atoms): 27 to 113 s each on 16 vCPUs (AMD EPYC, Intel Xeon).", "rev-vdW-DF2 single point on a slab, with a search for lower electronic states, 3 runs (56 to 58 atoms): 19 to 577 s each on 16 vCPUs (AMD EPYC, Intel Xeon).", "r²SCAN+rVV10 single point on a slab, with a search for lower electronic states, 2 runs (56 to 58 atoms): 134 to 270 s each on 16 vCPUs (AMD EPYC, Intel Xeon).", "optB88-vdW single point on a slab, with a search for lower electronic states, 2 runs (56 to 58 atoms): 45 to 51 s each on 16 vCPUs (AMD EPYC).", "RPBE single point on a slab, with a search for lower electronic states, 2 runs (56 to 58 atoms): 36 to 65 s each on 16 vCPUs (AMD EPYC, Intel Xeon).", "rev-vdW-DF2 force constants of an adsorbate by finite differences in the DFT code (58 atoms): 147 s on 16 vCPUs (AMD EPYC)."]}